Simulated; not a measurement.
{"series": "Crystals in Fm-3m with 2 Cu, 1 In and 1 X in the primitive cell: Hall coefficients", "what_changes": "the element X, and at times its site or the structure's type", "about": "These values are gathered from the members' own records, and the series may have further members that aren't given here. A pair of members is compared in the methods that have both. The methods disagree on it if two put it in opposite orders, each by more than any stated margin, and it's otherwise too close to tell if one is within that margin. Signs are counted likewise. A percentage is null where the mean size is within the margin. Agreement between methods doesn't show that they're right.", "quantities": [{"quantity": "the mean weak-field Hall coefficient at 295 K, for equal mean free paths, in 1e-10 m³/C", "methods_and_checks": ["Plane-wave PAW DFT, on perfect crystals at zero pressure, some of which may really be disordered, or stable only at another pressure or temperature. The main method is r²SCAN. Every method takes the main one's 0 K lattice. The transport is semiclassical, and the scattering isn't calculated: all states are assumed to have equal paths. The mean is a third of the Hall tensor's trace, and is negative for electrons. Our Hall coefficients missed their lab check, which was fixed beforehand for equal paths. In 15 nonmagnetic compounds at room temperature, two of them silicides and none an aluminide, the main method's differed from the measured ones by a median 59%, with one sign wrong, and 5 of 14 elements' signs were wrong too. For equal times the compounds' differed by 57%, with no sign wrong. With the phonons' own scattering they differed by 39%, with no sign wrong, in the 14 that gave a value. Most of the measurements are of films or were read off figures, and three doubtful ones were left out. Other studies of three of our worst misses, which we looked for only afterwards, differ from those used by up to tenfold and lie nearer to ours, so these figures may overstate our errors up to twofold."], "members": [{"member": "ScCu2In (Fm-3m)", "note": "The mean Hall coefficient's sign depends on the scattering: r²SCAN's for equal paths is the opposite of that for equal times, and so may be wrong. In r²SCAN its bands' parts of the mean Hall coefficient for equal paths nearly cancel, so unequal scattering could change even its sign.", "r²SCAN": 1.63, "PBEsol": 1.61, "LAK": 2.15, "HSE06": 0.519, "r²SCAN with spin–orbit coupling": 1.59}, {"member": "Cu2TiIn (Fm-3m)", "note": "In HSE06 the program warned of a possible lower state, with a gap or unpaired spins, though true metals can get that warning too. None was searched for.", "r²SCAN": -2.25, "PBEsol": -2.19, "LAK": -2.21, "HSE06": -2.14, "r²SCAN with spin–orbit coupling": -2.25}, {"member": "Cu2ZrIn (Fm-3m)", "r²SCAN": -2.27, "PBEsol": -2.27, "LAK": -2.19, "HSE06": -2.03, "r²SCAN with spin–orbit coupling": -2.27}, {"member": "LuCu2In (Fm-3m)", "note": "The mean Hall coefficient's sign depends on the scattering: r²SCAN's for equal paths is the opposite of that for equal times and the phonons' own scattering in RPBE, and so may be wrong. In r²SCAN its bands' parts of the mean Hall coefficient for equal paths nearly cancel, so unequal scattering could change even its sign.", "r²SCAN": 0.905, "PBEsol": 0.912, "LAK": 1.53, "HSE06": -0.145, "r²SCAN with spin–orbit coupling": 0.864}, {"member": "Cu2HfIn (Fm-3m)", "r²SCAN": -2.56, "PBEsol": -2.6, "LAK": -2.5, "HSE06": -2.33, "r²SCAN with spin–orbit coupling": -2.57}], "agreement": {"margin": 0.05, "all methods": {"on_each_member's_sign": {"agree": 4, "disagree": 1}, "on_each_pair's_order": {"agree": 9, "disagree": 1}}, "PBEsol against r²SCAN": {"on_each_member's_sign": {"agree": 5, "disagree": 0}, "on_each_pair's_order": {"agree": 9, "disagree": 0, "too_close_to_tell": 1}, "mean_difference": 0.0014, "mean_absolute_difference_as_percent_of_the_mean_size": 1.3, "mean_absolute_difference_in_changes_between_members_as_percent_of_their_mean_size": 2.0}, "LAK against r²SCAN": {"on_each_member's_sign": {"agree": 5, "disagree": 0}, "on_each_pair's_order": {"agree": 9, "disagree": 0, "too_close_to_tell": 1}, "mean_difference": 0.265, "mean_absolute_difference_as_percent_of_the_mean_size": 13.8, "mean_absolute_difference_in_changes_between_members_as_percent_of_their_mean_size": 14.1}, "HSE06 against r²SCAN": {"on_each_member's_sign": {"agree": 4, "disagree": 1}, "on_each_pair's_order": {"agree": 9, "disagree": 0, "too_close_to_tell": 1}, "mean_difference": -0.316, "mean_absolute_difference_as_percent_of_the_mean_size": 28.5, "mean_absolute_difference_in_changes_between_members_as_percent_of_their_mean_size": 34.5}, "r²SCAN with spin–orbit coupling against r²SCAN": {"on_each_member's_sign": {"agree": 5, "disagree": 0}, "on_each_pair's_order": {"agree": 9, "disagree": 0, "too_close_to_tell": 1}, "mean_difference": -0.0182, "mean_absolute_difference_as_percent_of_the_mean_size": 0.9, "mean_absolute_difference_in_changes_between_members_as_percent_of_their_mean_size": 1.1}}}, {"quantity": "the mean weak-field Hall coefficient at 295 K, for equal relaxation times, in 1e-10 m³/C", "methods_and_checks": ["Plane-wave PAW DFT, on perfect crystals at zero pressure, some of which may really be disordered, or stable only at another pressure or temperature. The main method is r²SCAN. Every method takes the main one's 0 K lattice. The transport is semiclassical, and the scattering isn't calculated: all states are assumed to have equal times. The mean is a third of the Hall tensor's trace, and is negative for electrons. Our Hall coefficients missed their lab check, which was fixed beforehand for equal paths. In 15 nonmagnetic compounds at room temperature, two of them silicides and none an aluminide, the main method's differed from the measured ones by a median 59%, with one sign wrong, and 5 of 14 elements' signs were wrong too. For equal times the compounds' differed by 57%, with no sign wrong. With the phonons' own scattering they differed by 39%, with no sign wrong, in the 14 that gave a value. Most of the measurements are of films or were read off figures, and three doubtful ones were left out. Other studies of three of our worst misses, which we looked for only afterwards, differ from those used by up to tenfold and lie nearer to ours, so these figures may overstate our errors up to twofold."], "members": [{"member": "ScCu2In (Fm-3m)", "note": "The mean Hall coefficient's sign depends on the scattering: r²SCAN's for equal paths is the opposite of that for equal times, and so may be wrong. In r²SCAN its bands' parts of the mean Hall coefficient for equal paths nearly cancel, so unequal scattering could change even its sign.", "r²SCAN": -0.264, "PBEsol": -0.188, "LAK": -0.181, "HSE06": -0.644, "r²SCAN with spin–orbit coupling": -0.278}, {"member": "Cu2TiIn (Fm-3m)", "note": "In HSE06 the program warned of a possible lower state, with a gap or unpaired spins, though true metals can get that warning too. None was searched for.", "r²SCAN": -2.34, "PBEsol": -2.31, "LAK": -2.28, "HSE06": -2.2, "r²SCAN with spin–orbit coupling": -2.34}, {"member": "Cu2ZrIn (Fm-3m)", "r²SCAN": -2.42, "PBEsol": -2.44, "LAK": -2.34, "HSE06": -2.19, "r²SCAN with spin–orbit coupling": -2.42}, {"member": "LuCu2In (Fm-3m)", "note": "The mean Hall coefficient's sign depends on the scattering: r²SCAN's for equal paths is the opposite of that for equal times and the phonons' own scattering in RPBE, and so may be wrong. In r²SCAN its bands' parts of the mean Hall coefficient for equal paths nearly cancel, so unequal scattering could change even its sign.", "r²SCAN": -0.152, "PBEsol": -0.038, "LAK": -0.038, "HSE06": -0.609, "r²SCAN with spin–orbit coupling": -0.143}, {"member": "Cu2HfIn (Fm-3m)", "r²SCAN": -2.44, "PBEsol": -2.44, "LAK": -2.35, "HSE06": -2.25, "r²SCAN with spin–orbit coupling": -2.45}], "agreement": {"margin": 0.05, "all methods": {"on_each_member's_sign": {"agree": 4, "disagree": 0, "too_close_to_tell": 1}, "on_each_pair's_order": {"agree": 6, "disagree": 0, "too_close_to_tell": 4}}, "PBEsol against r²SCAN": {"on_each_member's_sign": {"agree": 4, "disagree": 0, "too_close_to_tell": 1}, "on_each_pair's_order": {"agree": 9, "disagree": 0, "too_close_to_tell": 1}, "mean_difference": 0.04, "mean_absolute_difference_as_percent_of_the_mean_size": 3.2, "mean_absolute_difference_in_changes_between_members_as_percent_of_their_mean_size": 5.1}, "LAK against r²SCAN": {"on_each_member's_sign": {"agree": 4, "disagree": 0, "too_close_to_tell": 1}, "on_each_pair's_order": {"agree": 9, "disagree": 0, "too_close_to_tell": 1}, "mean_difference": 0.0854, "mean_absolute_difference_as_percent_of_the_mean_size": 5.6, "mean_absolute_difference_in_changes_between_members_as_percent_of_their_mean_size": 1.8}, "HSE06 against r²SCAN": {"on_each_member's_sign": {"agree": 5, "disagree": 0}, "on_each_pair's_order": {"agree": 6, "disagree": 0, "too_close_to_tell": 4}, "mean_difference": -0.0554, "mean_absolute_difference_as_percent_of_the_mean_size": 18.3, "mean_absolute_difference_in_changes_between_members_as_percent_of_their_mean_size": 28.9}, "r²SCAN with spin–orbit coupling against r²SCAN": {"on_each_member's_sign": {"agree": 5, "disagree": 0}, "on_each_pair's_order": {"agree": 9, "disagree": 0, "too_close_to_tell": 1}, "mean_difference": -0.003, "mean_absolute_difference_as_percent_of_the_mean_size": 0.4, "mean_absolute_difference_in_changes_between_members_as_percent_of_their_mean_size": 0.8}}}, {"quantity": "the mean weak-field Hall coefficient at 295 K, for the phonons' own scattering, in 1e-10 m³/C", "methods_and_checks": ["Plane-wave PAW DFT, on perfect crystals at zero pressure, some of which may really be disordered, or stable only at another pressure or temperature. The main method is r²SCAN. The linearised Boltzmann equation was solved at 295 K, at each functional's own 0 K lattice and without spin–orbit coupling, with harmonic phonons and their couplings from density-functional perturbation theory. It leaves out thermal expansion, anharmonicity, defects and all other scattering. The mean is a third of the Hall tensor's trace, and is negative for electrons. Our Hall coefficients missed their lab check, which was fixed beforehand for equal paths. In 15 nonmagnetic compounds at room temperature, two of them silicides and none an aluminide, the main method's differed from the measured ones by a median 59%, with one sign wrong, and 5 of 14 elements' signs were wrong too. For equal times the compounds' differed by 57%, with no sign wrong. With the phonons' own scattering they differed by 39%, with no sign wrong, in the 14 that gave a value. Most of the measurements are of films or were read off figures, and three doubtful ones were left out. Other studies of three of our worst misses, which we looked for only afterwards, differ from those used by up to tenfold and lie nearer to ours, so these figures may overstate our errors up to twofold."], "members": [{"member": "ScCu2In (Fm-3m)", "note": "In r²SCAN, PBEsol and RPBE the program puts the Hall tensor's numerical error at over 5%.", "r²SCAN": 0.176, "PBEsol": 0.416, "RPBE": 0.221}, {"member": "Cu2TiIn (Fm-3m)", "note": "In HSE06 the program warned of a possible lower state, with a gap or unpaired spins, though true metals can get that warning too. None was searched for.", "r²SCAN": -2.36, "PBEsol": -2.31, "RPBE": -2.59}, {"member": "Cu2ZrIn (Fm-3m)", "r²SCAN": -2.42, "PBEsol": -2.43, "RPBE": -2.71}, {"member": "LuCu2In (Fm-3m)", "note": "In r²SCAN, PBEsol and RPBE the program puts the Hall tensor's numerical error at over 5%. With the phonons' scattering, the methods disagree on the mean Hall coefficient's sign.", "r²SCAN": -0.047, "PBEsol": 0.228, "RPBE": -0.183}, {"member": "Cu2HfIn (Fm-3m)", "r²SCAN": -2.77, "PBEsol": -2.81, "RPBE": -3.13}], "agreement": {"margin": 0.05, "all methods": {"on_each_member's_sign": {"agree": 4, "disagree": 1}, "on_each_pair's_order": {"agree": 10, "disagree": 0}}, "PBEsol against r²SCAN": {"on_each_member's_sign": {"agree": 4, "disagree": 0, "too_close_to_tell": 1}, "on_each_pair's_order": {"agree": 10, "disagree": 0}, "mean_difference": 0.103, "mean_absolute_difference_as_percent_of_the_mean_size": 7.9, "mean_absolute_difference_in_changes_between_members_as_percent_of_their_mean_size": 10.6}, "RPBE against r²SCAN": {"on_each_member's_sign": {"agree": 4, "disagree": 0, "too_close_to_tell": 1}, "on_each_pair's_order": {"agree": 10, "disagree": 0}, "mean_difference": -0.194, "mean_absolute_difference_as_percent_of_the_mean_size": 13.6, "mean_absolute_difference_in_changes_between_members_as_percent_of_their_mean_size": 11.7}}}, {"quantity": "the transverse magnetoresistance at 295 K, in 10 T and for a path of 10 nm, in %", "methods_and_checks": ["Plane-wave PAW DFT, on perfect crystals at zero pressure, some of which may really be disordered, or stable only at another pressure or temperature. The main method is r²SCAN. Every method takes the main one's 0 K lattice. The transport is semiclassical, and the scattering isn't calculated: all states are assumed to have equal paths. It's a mean over three axes at right angles, and has no lab check."], "members": [{"member": "ScCu2In (Fm-3m)", "r²SCAN": 1.0, "PBEsol": 1.0, "LAK": 0.91, "HSE06": 1.3, "r²SCAN with spin–orbit coupling": 1.0}, {"member": "Cu2TiIn (Fm-3m)", "note": "In HSE06 the program warned of a possible lower state, with a gap or unpaired spins, though true metals can get that warning too. None was searched for.", "r²SCAN": 0.18, "PBEsol": 0.18, "LAK": 0.17, "HSE06": 0.17, "r²SCAN with spin–orbit coupling": 0.18}, {"member": "Cu2ZrIn (Fm-3m)", "r²SCAN": 0.2, "PBEsol": 0.21, "LAK": 0.19, "HSE06": 0.2, "r²SCAN with spin–orbit coupling": 0.2}, {"member": "LuCu2In (Fm-3m)", "r²SCAN": 1.3, "PBEsol": 1.4, "LAK": 1.2, "HSE06": 1.7, "r²SCAN with spin–orbit coupling": 1.3}, {"member": "Cu2HfIn (Fm-3m)", "r²SCAN": 0.22, "PBEsol": 0.23, "LAK": 0.21, "HSE06": 0.21, "r²SCAN with spin–orbit coupling": 0.22}], "agreement": {"margin": 0.01, "all methods": {"on_each_member's_sign": {"agree": 5, "disagree": 0}, "on_each_pair's_order": {"agree": 9, "disagree": 0, "too_close_to_tell": 1}}, "PBEsol against r²SCAN": {"on_each_member's_sign": {"agree": 5, "disagree": 0}, "on_each_pair's_order": {"agree": 10, "disagree": 0}, "mean_difference": 0.024, "mean_absolute_difference_as_percent_of_the_mean_size": 4.1, "mean_absolute_difference_in_changes_between_members_as_percent_of_their_mean_size": 6.9}, "LAK against r²SCAN": {"on_each_member's_sign": {"agree": 5, "disagree": 0}, "on_each_pair's_order": {"agree": 10, "disagree": 0}, "mean_difference": -0.044, "mean_absolute_difference_as_percent_of_the_mean_size": 7.6, "mean_absolute_difference_in_changes_between_members_as_percent_of_their_mean_size": 8.6}, "HSE06 against r²SCAN": {"on_each_member's_sign": {"agree": 5, "disagree": 0}, "on_each_pair's_order": {"agree": 9, "disagree": 0, "too_close_to_tell": 1}, "mean_difference": 0.136, "mean_absolute_difference_as_percent_of_the_mean_size": 24.8, "mean_absolute_difference_in_changes_between_members_as_percent_of_their_mean_size": 37.2}, "r²SCAN with spin–orbit coupling against r²SCAN": {"on_each_member's_sign": {"agree": 5, "disagree": 0}, "on_each_pair's_order": {"agree": 10, "disagree": 0}, "mean_difference": 0.0, "mean_absolute_difference_as_percent_of_the_mean_size": 0.0, "mean_absolute_difference_in_changes_between_members_as_percent_of_their_mean_size": 0.0}}}]}